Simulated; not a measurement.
{"compound": "Ta(C5H15N2Si)(NtBu)(NMe2)2", "formula": "C13H36N5SiTa", "g_per_mol": 471.5, "ligands_with_charges_guessed_from_their_bond_lengths": {"C5H15N2Si": "CN(C)[N-][Si](C)(C)C, bound by 2 N", "NtBu": "CC(C)(C)[N-2], bound by 1 N", "NMe2": "C[N-]C, bound by 1 N"}, "crystal": "The start is a measured structure (at 105 K, Baunemann et al., 2006, doi:10.1039/b512074h; COD 7006581). As it's used here, it's in P2_1/c and is made of molecules, with 8 C13H36N5SiTa in a primitive cell.", "method": "Plane-wave PAW DFT in VASP 6.6.1, at 520 eV, without spin–orbit coupling. rev-vdW-DF2 relaxed the crystal, with its cell and in its starting symmetry unless a mode at Γ proved clearly unstable, and the free molecule. r²SCAN-D4, r²SCAN+rVV10 and, in all but the dearest crystals, PBE0-D4 are single points on those structures. The compound is taken to stay this crystal and to evaporate whole: melting, other crystal forms, the loss of a ligand and decomposition weren't calculated, so a value doesn't show that it can be sublimed. Each molecule is in a cube that keeps it over 9 Å from its images, with a dipole correction. The crystal's k-mesh is 2×2×1 for its energies, in a primitive cell of 9.2×13.6×33.4 Å, and repeats over at least 10.5 Å for its relaxation. PBE0's exact exchange is cut off at 7 Å in both phases. No larger or smaller molecule was tried in the vapour. Its vibrations weren't calculated, so it has no vapour pressure, and the crystal's stability is untested.", "known_errors": ["In a check against measurements, rev-vdW-DF2 met our marks for enthalpies and temperatures, but missed our mark for changes between like compounds. They're mostly halides, carbonyls, cyclopentadienyls and β-diketonates, with no amide or alkoxide. Some vibrations, single points and gases' shapes were redone after its first scores.", "On 69 measured crystals the enthalpy's mean error was 13% in rev-vdW-DF2, 13% in r²SCAN-D4, 19% in r²SCAN+rVV10 and 11% in PBE0-D4, with biases of +8%, +3%, +17% and +3%. Part of that is the measurements', as two of one compound differ by 13% on average, in the 39 that have several. In rev-vdW-DF2 the change between 92 like pairs was off by 14 kJ/mol (81% of its mean size), with the right sign in 40 of the 53 changes of 10 kJ/mol or more.", "On 29, the kelvins at which a measured pressure is reached were off by 8%, 12%, 8% and 12%, in that order of methods, and the pressures by a mean 1.0, 1.6, 1.0 and 1.7 powers of ten. For the 16 metal-organics, hypothetical packings included, log10 of the calculated pressure over the measured one averaged +1.2, +1.9, +0.1 and +2.4, and 9 M(acac)3's entropies of sublimation were 12 to 20% too high, which r²SCAN+rVV10's high enthalpies offset.", "Hypothetical packings were off by 24% in 25 enthalpies and 15% in 6 temperatures, in rev-vdW-DF2. The worst temperature, ZrBr4's, was off by -44%.", "A second DFT program, our DFT code, repeated 44 early crystals' static energies on the same structures. It differed by a mean 1.5% in r²SCAN+rVV10, but was always lower in rev-vdW-DF2: by 4 to 7% for compounds with carbon, and by up to 18% for halides.", "In small crystals, 680 eV (six tested) or finer grids (five) moved the static energies by 0.6% at most. Another 3 Å on the least vacuum and the mesh's least repeat (eleven) moved them by up to 0.3%, or 2% in SbI3. A larger cell for the vibrations moved six crystals' entropies by up to 1.6%, and their lowest optical modes by up to 7%, but in 39 whose first cell had forces of over 0.04 eV/Å it moved the entropy by up to 6%, and in 17 of those a low mode by 10 to 58%. ", "For a random 30 early molecules of over 35 atoms, a longer search of the gas's shapes, from another seed, gained at most 0.6 kJ/mol (0.3% of the static energy). "], "spin": {"net_unpaired_electrons": "0", "about": "No other spin of the crystal's own molecule was calculated."}, "sublimation": [{"change": "Ta(C5H15N2Si)(NtBu)(NMe2)2, crystal → Ta(C5H15N2Si)(NtBu)(NMe2)2, gas", "static_energy_kJ_per_mol": {"rev-vdW-DF2": 116.0, "r²SCAN-D4": 101.2, "r²SCAN+rVV10": 118.4, "PBE0-D4": 95.3, "range": "23.1 kJ/mol, 21% of their mean size"}, "enthalpy_at_298_K_kJ_per_mol_guessed_as_2RT_less": {"rev-vdW-DF2": 111.0, "r²SCAN-D4": 96.3, "r²SCAN+rVV10": 113.4, "PBE0-D4": 90.4, "range": "23.0 kJ/mol, 22% of their mean size"}}], "parts_of_the_first_static_energy_kJ_per_mol": {"parting_the_rigid_molecules_in_rev-vdW-DF2": 119.5, "their_relaxing_in_the_gas_in_rev-vdW-DF2": -3.5, "the_D4_term_of_r²SCAN-D4": 70.7, "the_D4_term_of_PBE0-D4": 110.8}, "in_rev-vdW-DF2": {"mean_bonds_Å": {"measured": {"Ta–N": 2.036}, "relaxed_crystal": {"Ta–N": 2.051}, "gas": {"Ta–N": 2.055}}, "crystal": {"density_g_per_cm3": 1.53, "short_contacts_between_molecules_Å": {"C···H": 2.67, "H···H": 2.17, "C···C": 3.49, "Ta···C": 4.24}, "space_group": "P2_1/c", "hall_symbol": "-P 2ybc", "cell_Å_and_degrees": [9.247, 33.381, 14.659, 90.0, 115.248, 90.0], "fractional_sites": "Ta 0.2131 0.7787 0.0461; Ta 0.8976 0.0418 0.2389; Si 0.8379 0.8040 0.0539; Si 0.1557 0.9638 0.3791; N 0.3307 0.8124 0.1467; N 0.3189 0.7247 0.0892; N 0.2300 0.8010 0.9233; N 0.9844 0.7787 0.0302; N 0.9581 0.7499 0.9505; N 0.0481 0.0778 0.3121; N 0.8862 0.0455 0.0986; N 0.6931 0.0603 0.2436; N 0.9750 0.9874 0.3013; N 0.8343 0.9713 0.2191; C 0.4532 0.7159 0.1849; C 0.2804 0.6894 0.0245; C 0.1996 0.7756 0.8363; C 0.2947 0.8397 0.9129; C 0.3572 0.8819 0.2047; C 0.5964 0.8393 0.2367; C 0.4236 0.8247 0.3271; C 0.4241 0.8390 0.2274; C 0.8496 0.7648 0.8504; C 0.9093 0.7104 0.9717; C 0.9502 0.8235 0.1856; C 0.6691 0.7701 0.0444; C 0.7524 0.8483 0.9673; C 0.7518 0.0290 0.0116; C 0.9888 0.0694 0.0676; C 0.6747 0.0949 0.2981; C 0.5394 0.0407 0.1875; C 0.1629 0.1115 0.4748; C 0.1494 0.1452 0.3182; C 0.3384 0.0879 0.3933; C 0.1727 0.1048 0.3736; C 0.8696 0.9466 0.1481; C 0.7285 0.9505 0.2550; C 0.2241 0.9881 0.5060; C 0.1368 0.9082 0.3936; C 0.3063 0.9733 0.3265; H 0.4251 0.6909 0.2248; H 0.4838 0.7425 0.2336; H 0.5600 0.7067 0.1738; H 0.3865 0.6794 0.0138; H 0.2423 0.6639 0.0577; H 0.1842 0.6955 0.9494; H 0.1131 0.7892 0.7647; H 0.1511 0.7463 0.8442; H 0.3110 0.7697 0.8274; H 0.4037 0.8358 0.8998; H 0.3258 0.8577 0.9814; H 0.2074 0.8569 0.8480; H 0.3563 0.8925 0.1333; H 0.4306 0.9026 0.2655; H 0.2335 0.8830 0.1972; H 0.6453 0.8086 0.2492; H 0.6750 0.8584 0.2999; H 0.5972 0.8507 0.1664; H 0.3004 0.8231 0.3199; H 0.4924 0.8453 0.3895; H 0.4765 0.7945 0.3468; H 0.8457 0.7434 0.7922; H 0.8937 0.7938 0.8376; H 0.7272 0.7683 0.8447; H 0.7857 0.7108 0.9651; H 0.9158 0.6883 0.9176; H 0.9916 0.7015 0.0486; H 0.9955 0.7988 0.2404; H 0.8748 0.8431 0.2080; H 0.0543 0.8408 0.1900; H 0.5850 0.7862 0.0667; H 0.7133 0.7437 0.0937; H 0.5987 0.7593 0.9667; H 0.8497 0.8680 0.9702; H 0.6730 0.8659 0.9908; H 0.6822 0.8394 0.8881; H 0.6761 0.0101 0.0351; H 0.6750 0.0531 0.9626; H 0.7922 0.0104 0.9639; H 0.0375 0.0511 0.0239; H 0.0897 0.0815 0.1339; H 0.9226 0.0949 0.0186; H 0.5835 0.1159 0.2463; H 0.7887 0.1110 0.3349; H 0.6349 0.0860 0.3566; H 0.4869 0.0295 0.2381; H 0.5510 0.0150 0.1439; H 0.4516 0.0619 0.1336; H 0.0453 0.1239 0.4616; H 0.2562 0.1325 0.5230; H 0.1783 0.0829 0.5155; H 0.1557 0.1411 0.2454; H 0.2424 0.1669 0.3638; H 0.0313 0.1578 0.3032; H 0.3610 0.0595 0.4354; H 0.4337 0.1094 0.4374; H 0.3455 0.0823 0.3212; H 0.9501 0.9635 0.1246; H 0.7576 0.9401 0.0812; H 0.9260 0.9179 0.1824; H 0.7845 0.9225 0.2952; H 0.6156 0.9428 0.1900; H 0.7034 0.9703 0.3063; H 0.3502 0.9807 0.5547; H 0.1509 0.9784 0.5449; H 0.2134 0.0209 0.4976; H 0.0488 0.9013 0.4236; H 0.2539 0.8969 0.4487; H 0.1050 0.8911 0.3235; H 0.2662 0.9608 0.2500; H 0.4243 0.9603 0.3744; H 0.3217 0.0059 0.3213"}, "gas": {"Ta(C5H15N2Si)(NtBu)(NMe2)2": {"search": "The learned potential OrbMol-v2 relaxed 40 shaken starts, with any groups turned, and no other isomer tried. DFT relaxed the shape that it has in the crystal's start, and the potential's lowest. They ended within 0.3 kJ/mol.", "ligand_atoms_at_bonding_distance": "Ta has 5 N", "dipole_D": 2.84, "structure_Å": "Ta 0.471 -0.198 0.299; Si -1.802 1.536 -1.868; N -0.724 -1.504 0.620; N 2.134 -1.141 -0.346; N 0.715 0.701 2.090; N -0.305 1.064 -1.085; N 0.881 1.870 -0.874; C 2.281 -2.567 -0.603; C 3.411 -0.459 -0.500; C 1.838 1.585 2.362; C -0.044 0.448 3.306; C -3.063 -1.842 1.228; C -1.244 -3.336 2.118; C -1.875 -3.446 -0.311; C -1.713 -2.510 0.903; C 0.603 3.175 -0.261; C 1.701 1.996 -2.087; C -2.565 -0.052 -2.504; C -1.529 2.710 -3.319; C -2.977 2.352 -0.642; H 2.639 -2.751 -1.638; H 1.321 -3.078 -0.471; H 3.023 -3.024 0.084; H 4.169 -0.871 0.197; H 3.816 -0.573 -1.527; H 3.318 0.617 -0.291; H 1.501 2.563 2.766; H 2.423 1.781 1.450; H 2.525 1.142 3.112; H 0.590 -0.015 4.091; H -0.886 -0.222 3.098; H -0.444 1.394 3.728; H -2.957 -1.170 2.094; H -3.829 -2.598 1.465; H -3.416 -1.245 0.374; H -0.270 -3.803 1.905; H -1.970 -4.129 2.358; H -1.126 -2.688 3.000; H -2.182 -2.879 -1.202; H -2.634 -4.220 -0.110; H -0.921 -3.947 -0.537; H 1.554 3.661 0.007; H 0.009 3.018 0.648; H 0.053 3.841 -0.953; H 1.216 2.639 -2.843; H 2.675 2.436 -1.821; H 1.858 0.995 -2.509; H -1.928 -0.513 -3.275; H -3.558 0.138 -2.944; H -2.684 -0.779 -1.689; H -2.502 2.924 -3.791; H -0.880 2.262 -4.088; H -1.093 3.676 -3.022; H -3.135 1.695 0.229; H -3.960 2.549 -1.101; H -2.583 3.311 -0.270"}}}, "run_times": ["r²SCAN single point on a molecule, to choose its spin, in VASP (56 atoms): 160 s on 16 vCPUs (AMD EPYC).", "rev-vdW-DF2 relaxation of a crystal and its cell in VASP (448 atoms): 8,396 s on 32 vCPUs (AMD EPYC).", "single points on a crystal, up to r²SCAN+rVV10, in VASP (448 atoms): 4,485 s on 32 vCPUs (AMD EPYC).", "single points on a crystal, up to PBE0, in VASP (448 atoms): 48,433 s on 32 vCPUs (Intel Xeon).", "rev-vdW-DF2 single point on a molecule in its crystal's shape, in VASP, 2 runs (56 atoms): 122 to 131 s each on 16 vCPUs (AMD EPYC, Intel Xeon).", "a search of a molecule's shapes, with the learned potential OrbMol-v2 (56 atoms): 141 s on 8 vCPUs (Intel Xeon).", "rev-vdW-DF2 relaxation of a molecule in VASP, 2 runs (56 atoms): 561 to 1,484 s each on 16 vCPUs (AMD EPYC).", "single points on a molecule, up to r²SCAN+rVV10, in VASP (56 atoms): 613 s on 16 vCPUs (AMD EPYC).", "single points on a molecule, up to PBE0, in VASP (56 atoms): 716 s on 16 vCPUs (AMD EPYC)."]}